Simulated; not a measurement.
{"formula": "Mg2Ir5SnB2", "space_group": "P4/mbm", "property": "optical response and colour of a metal", "method": {"name": "r²SCAN", "program": "dft", "known_error": "In our tests on 21 metals, its reflectance near 633 nm missed the measured one by 4 percentage points in the median, but by 19 to 28 in copper, TiN and AuAl₂, and in an earlier test by 38 in VN."}, "notes": ["The spectrum is that of independent particles, without local fields or spin–orbit coupling. The free electrons' damping isn't calculated, but taken as 0.1 eV. The transitions between bands are smeared by 0.1 eV, and their lifetimes, which would smooth peaks and dips, are left out.", "A reflectance is a flat surface's at normal incidence, and the colour is that of its mirror reflection in daylight. They and ε are means over polarisations. The film is free-standing and has that mean ε, and the sunlight is AM1.5G. The sphere is far smaller than the wavelength, and a value for a range is a mean over photon energy.", "The lowest plasmon is taken as the first energy at which ε₁ rises through zero with an ε₂ under 2, or under 5 if that zero is sharp. The strongest peak of energy loss can lie far higher. Over 8 eV ε₁ often grazes zero, so the plasmon can be many eV wide, and another zero could have counted. Its energy hasn't been tested against measurement."], "structure": {"cell": {"a": 9.607, "c": 2.972}, "sites": [["Mg", "4g", 0.1764, 0.6764, 0], ["Ir", "2c", 0, 0.5, 0.5], ["Ir", "8j", 0.0723, 0.2224, 0.5], ["Sn", "2a", 0, 0, 0], ["B", "4g", 0.3779, 0.8779, 0]], "relaxed_in": "r²SCAN", "starting_structure": "a calculated one from the Alexandria database"}, "values": {"unscreened_plasma_energy_of_free_electrons_eV": 3.75, "least_unscreened_plasma_energy_over_polarisations_eV": 3.13, "polarisation_of_plasmon_and_onset": "along c", "lowest_plasmon_eV": 20.79, "interband_onset_eV": null, "reflectance_percent": {"450 nm": 45, "550 nm": 48, "633 nm": 46, "650 nm": 47}, "permittivity_at_633_nm": {"ε1": 7.4, "ε2": 17}, "interband_ε2": {"0.5 eV": 46, "0.75 eV": 36, "1 eV": 17, "1.25 eV": 18, "1.5 eV": 15, "2 eV": 17, "3 eV": 13, "5 eV": 9.2}, "colour_CIELAB": {"L*": 75, "a*": -4, "b*": 2, "C*": 5}, "sunlight_absorbed_by_an_opaque_piece_percent": 49, "daylight_through_a_10_nm_film_percent": 24, "width_of_hyperbolic_range_eV": 0.0, "absorption_of_a_small_sphere_in_water_um2_per_um3": {"400 to 700 nm": 14, "700 to 1350 nm": 6.9}, "mean_interband_ε2_from_800_to_2500_nm": 25}, "ground_state": {"method": "r²SCAN", "program": "dft", "energy_above_hull_meV_per_atom": 0, "magnetic_order": "none"}, "notes_on_the_results": {"notes": ["The free electrons' plasma energy is 3.75 eV (3.1 across c and 4.8 along c). The plasmon is given for light polarised along c, where the crystal conducts best. That polarisation's ε₁ first rises through zero at 1.03 eV, but with an ε₂ of 11 that is too damped to count as a plasmon. The lowest zero that is sharp, or has little loss, is the plasmon at 20.79 eV.", "Up to 8 eV, the mean ε₂ of the transitions between bands has a local peak of 20 at 2.4 eV. For light polarised along c, the ε₂ of the transitions between bands is already over 1 at 0.3 eV, the lowest energy that is looked at, so no onset is given. A clear window, in which it stays under 1 just above the plasmon, is looked for only where the plasmon lies under 5 eV.", "At 633 nm, depending on the polarisation, it reflects 48% across c and 43% along c, a contrast of 4 points by the unrounded values.", "Between 0.5 and 5 eV, a small sphere of it in water absorbs with its most prominent peak at 1.37 eV, where its cross-section for each volume is 8.4 μm² per μm³ and ε is 1.1 + 10i for the polarisation that absorbs most. By 5 eV that cross-section has risen further, to 48. The sphere's plasmon needs ε₁ near −3.5 and a small ε₂.", "From 2.51 eV to 2.67 eV, ε₁ is negative for one polarisation and positive for another, and that is the widest of several such stretches. But to count as hyperbolic it has to be larger in size than ε₂ in both, and no such range is 0.05 eV wide. Within that stretch it comes nearest at 2.60 eV, where ε is −0.95 + 16i across c and 3.7 + 14i along c."]}, "run_times": {"this_property": ["r²SCAN single point with independent-particle optics (20 atoms, 256 k-points, 261 bands, k·p interpolation between the k-points): 6.8 min on 4 vCPUs (Intel Xeon)."]}}